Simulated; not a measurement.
{"formula": "AgZnF3", "space_group": "R-3", "property": "vacancy", "of": {"defect": "Zn vacancy", "ends_as": "Ag on Zn's site beside a vacancy of Ag", "charge": 0}, "method": {"name": "r²SCAN supercell, relaxed in a fixed cell", "program": "dft", "known_error": "In 25 pure metals the vacancy's energy was 0.3 eV from the measured one on average and up to 1.1 eV off, and five vacancies other than O's in compounds with a gap were 0.2 to 1.1 eV too low; no alloy or metallic compound was checked, and of magnetic compounds only two oxides, whose O vacancies were 0.3 and 0.9 eV too high."}, "notes": ["It is in a supercell of 80 atoms that repeats every 10.8 Å.", "In the compound the chemical potential of Zn is at most its element's, and wherever it is lower, the vacancy costs less by as much.", "Only the neutral defect was calculated, though in a crystal with a gap a charged one may cost less.", "The remaining notes are on the crystal's structure and ground state.", "r²SCAN puts Cu's and Ag's filled d levels too high, so such a compound's gap is typically 1 to 2 eV too narrow, and can close."], "caution": "Some of these results are doubtful; see the notes after them.", "structure": {"cell": {"a": 5.384, "c": 16.433}, "sites": [["Ag", "6c", 0, 0, 0.1438], ["Zn", "6c", 0, 0, 0.3402], ["F", "18f", 0.01, 0.3873, 0.9305]], "relaxed_in": "r²SCAN", "starting_structure": "a calculated one from the Alexandria database"}, "values": {"formation_energy_with_its_atom_put_in_its_element_eV": 5.26, "the_same_with_no_atom_moved_eV": 7.64, "element_as": "hcp Zn (space group P6_3/mmc)", "change_of_net_moment_muB": null}, "ground_state": {"method": "r²SCAN", "program": "dft", "energy_above_hull_meV_per_atom": 27, "magnetic_order": "none"}, "notes_on_the_results": {"notes": ["Relaxing moves the nearest atoms: 6 F by 0.07 to 0.24 Å outwards. One Ag atom moves into the empty site and leaves its own, so the defect is an antisite beside a vacancy of Ag. The distances that shorten by 0.4 Å or more, to under 3.6 Å, are 3 Ag–F from 4.59 to 2.19 Å and 3 Ag–Zn from 4.32 to 3.18 Å.", "Its spin is partly on one atom and partly spread over many, and no run began with those parts opposed, so its moment is unsure. The crystal's gap in r²SCAN is 1.82 eV, and the vacancy leaves 2.0 empty states in it, about 0.3 eV above the valence band.", "Many real oxides, nitrides and halides trap a hole on one or two anions beside a cation's vacancy, and a functional without exact exchange tends to spread it. So such a vacancy's empty levels may lie much deeper in the gap, and nothing here shows that it is a shallow acceptor.", "A learned potential (PET-OMat) gave DFT its first guess, and found no other low minimum by pushing the atoms around this vacancy. Four further starting structures for DFT had a new bond between two of the vacancy's anions. Those gave no clearly lower form. The potential also relaxed nearby atoms of other elements into the empty site. Only its lowest result was a further starting structure for DFT, with one Ag moved in from 3.2 Å away. That led to the lowest form. No run began with a new bond between the anions around the site that the Ag left, which might lower the form with the moved Ag. A form with the site still empty could persist behind a barrier, which wasn't calculated. Such a search can miss a still lower form. Also relaxed: the same site from a starting structure with bonded anions, 0.64 eV higher (its largest move is F's 0.54 Å and its shortest new contact is Ag–F at 2.16 Å); the same site from its first guess, 0.73 eV higher (its largest move is F's 0.47 Å). Part of that comparison is only on the relaxation's coarser k-points.", "The remaining notes are on the crystal's structure and ground state.", "The crystal lies 27 meV per atom above another structure of this formula, one built by analogy in space group R-3c."]}, "run_times": {"this_property": ["The learned potential PET-OMat, relaxations of a supercell with a vacancy (79 atoms, 1 defect position): 58 s on 16 vCPUs (Intel Xeon).", "r²SCAN relaxation in a fixed cell, 12 runs (79 atoms, 9 k-points): from 49 s (9 steps) to 2.8 min (spin-polarised, 9 steps) on 16 vCPUs (AMD EPYC), summing to 19 min.", "r²SCAN single point, 28 runs (79 atoms, spin-polarised): from 34 s to 2.6 min (both of those: 9 k-points) on 16 vCPUs, summing to 35 min.", "r²SCAN single point, 2 runs (10 atoms): 5 s (72 k-points) and 6 s (128 k-points) on 4 vCPUs (AMD EPYC).", "r²SCAN relaxation in a fixed cell, 3 runs (9 k-points): from 62 s (79 atoms, 8 steps) to 6.1 min (79 atoms, spin-polarised, 9 steps) on 16 vCPUs (Intel Xeon), summing to 9.5 min.", "r²SCAN single point, 7 runs (79 atoms, spin-polarised): from 2.2 min to 16 min (both of those: 9 k-points) on 4 vCPUs (Intel Xeon), summing to 42 min.", "Together these used 20 vCPU-hours.", "Its runs, timed or not, include those on the perfect crystal, but not any shared ones behind its element's energy.", "Besides those, the learned potential PET-OMat, relaxations with an atom of another element moved into the empty site: 17 min on 16 vCPUs (AMD EPYC), for 64 vacancies at once."]}}